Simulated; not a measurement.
{"formula": "Sr3Pd2Cu2Ge4", "space_group": "Immm", "property": "plasma frequency and Fermi velocity", "method": {"name": "r²SCAN", "program": "The DFT code and BoltzTraP2 26.3.1", "known_error": "In our tests on 28 metals, its plasma frequencies missed the measured ones by 13% in the median and were mostly too high, most of all in the magnets Fe and FeSn, at 1.7 and 2.6 times the measured."}, "notes": ["BoltzTraP2 interpolated the bands from 410 irreducible k-points. The sums over the Fermi surface are at 300 K, without spin–orbit coupling. The plasma frequency is Drude's, unscreened. All electrons are taken to have one mean free path λ, which isn't calculated. Correlations that make electrons heavier are left out."], "structure": {"cell": {"a": 4.331, "b": 4.508, "c": 24.293}, "sites": [["Sr", "2a", 0, 0, 0], ["Sr", "4j", 0.5, 0, 0.1474], ["Pd", "4i", 0, 0, 0.248], ["Cu", "4j", 0.5, 0, 0.4024], ["Ge", "4i", 0, 0, 0.4482], ["Ge", "4j", 0.5, 0, 0.3013]], "relaxed_in": "r²SCAN", "starting_structure": "a calculated one from the Open Quantum Materials Database"}, "values": {"plasma_frequency_eV": 3.64, "rms_fermi_velocity_1e5_m_per_s": 4.65, "resistivity_times_mean_free_path_1e-16_ohm_m2": 18.5, "lowest_plasma_frequency_eV": 1.86, "highest_plasma_frequency_eV": 4.41, "resistivity_times_mean_free_path_along_best_axis_1e-16_ohm_m2": 13.0, "resistivity_times_mean_free_path_along_worst_axis_1e-16_ohm_m2": 57.4}, "ground_state": {"method": "r²SCAN", "program": "dft", "energy_above_hull_meV_per_atom": 32, "magnetic_order": "none"}, "notes_on_the_results": {"notes": ["The plasma frequency is 4.41 eV along a, 4.10 along b and 1.86 along c, with a root mean square of 3.64. On their own k-mesh, these sums have 0.50 states per eV and atom at the Fermi level.", "The resistivity times λ is 13.0 × 10⁻¹⁶ Ω m² along a, 14.7 along b and 57.4 along c, with a harmonic mean of 18.5."]}, "run_times": {"this_property": ["r²SCAN single point with band energies, 5 runs (11 atoms, 200 k-points): from 12 s (bands at 75 k-points) to 38 s (bands at 320 k-points) on 16 vCPUs (AMD EPYC), summing to 2.0 min.", "BoltzTraP2, band interpolation and Boltzmann transport, 3 runs (11 atoms, 7 bands): from 4 s (75 irreducible k-points) to 4 s (410 irreducible k-points) on 4 vCPUs (AMD EPYC), summing to 12 s.", "Together these used 32 vCPU-minutes."]}}